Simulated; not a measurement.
{"formula": "NbGe", "space_group": "P2_12_12_1", "property": "plasma frequency and Fermi velocity", "method": {"name": "r²SCAN", "program": "The DFT code and BoltzTraP2 26.3.1", "known_error": "In our tests on 28 metals, its plasma frequencies missed the measured ones by 13% in the median and were mostly too high, most of all in the magnets Fe and FeSn, at 1.7 and 2.6 times the measured."}, "notes": ["BoltzTraP2 interpolated the bands from 900 irreducible k-points. The sums over the Fermi surface are at 300 K, without spin–orbit coupling. The plasma frequency is Drude's, unscreened. All electrons are taken to have one mean free path λ, which isn't calculated. Correlations that make electrons heavier are left out."], "values": {"plasma_frequency_eV": 1.97, "rms_fermi_velocity_1e5_m_per_s": 2.87, "resistivity_times_mean_free_path_1e-16_ohm_m2": 39.8, "lowest_plasma_frequency_eV": 1.88, "highest_plasma_frequency_eV": 2.02, "resistivity_times_mean_free_path_along_best_axis_1e-16_ohm_m2": 35.9, "resistivity_times_mean_free_path_along_worst_axis_1e-16_ohm_m2": 44.9}, "structure": {"cell": {"a": 5.097, "b": 5.65, "c": 9.393}, "sites": [["Nb", "4a", 0.1052, 0.1039, 0.221], ["Nb", "4a", 0.1307, 0.3835, 0.5472], ["Ge", "4a", 0.1034, 0.5374, 0.8059], ["Ge", "4a", 0.1532, 0.8895, 0.4684]], "relaxed_in": "r²SCAN", "starting_structure": "a calculated one from the Alexandria database"}, "ground_state": {"method": "r²SCAN", "program": "dft", "energy_above_hull_meV_per_atom": 73, "magnetic_order": "none"}, "notes_on_the_results": {"notes": ["The plasma frequency is 2.02 eV along a, 2.01 along b and 1.88 along c, with a root mean square of 1.97. On their own k-mesh, these sums have 0.30 states per eV and atom at the Fermi level.", "The resistivity times λ is 35.9 × 10⁻¹⁶ Ω m² along b, 39.5 along a and 44.9 along c, with a harmonic mean of 39.8."]}, "run_times": {"this_property": ["r²SCAN single point with band energies, 7 runs (16 atoms, 180 k-points): from 16 s (bands at 60 k-points) to 73 s (bands at 900 k-points) on 16 vCPUs (AMD EPYC), summing to 4.7 min.", "BoltzTraP2, band interpolation and Boltzmann transport, 4 runs (16 atoms, 6 bands): from 3 s (336 irreducible k-points) to 7 s (900 irreducible k-points) on 4 vCPUs, summing to 20 s.", "Together these used 76 vCPU-minutes."]}}